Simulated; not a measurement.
{"formula": "Li3GdAs2", "space_group": "P-3m1", "property": "relaxed structure and formation energy", "method": {"name": "r²SCAN", "program": "dft", "known_error": "On compounds other than oxides and halides in our tests, it missed measured formation enthalpies by 0.06 eV per atom and volumes by 1.6% on average. Its competing phases and elements may have used any of our builds. Put on one zero, their energies agreed within 0.13 meV per atom in nine of ten, but about one magnetic run in fifty ended in another state."}, "notes": ["A learned potential took the relaxation's first steps, and DFT finished it. No distortion of lower symmetry was looked for, except any that an order of spins or orbitals brings, so the crystal may be unstable against one.", "The hull is built from a list of measured and predicted phases of these elements, in the same method. Most of those were relaxed by a learned potential and then loosely by DFT, which in a few left the potential's cell as it was.", "A label such as Li1 counts that element's sites, in the structure's order.", "Our list of phases has no other structure of this formula, so none was compared.", "Its gap is called direct or indirect in the zone of the magnetic cell, which is twice as large as the crystal's primitive cell and folds its bands.", "r²SCAN can choose the wrong magnetic order, or give one to a crystal that really has none."], "caution": "Some of these results are doubtful; see the notes after them.", "structure": {"cell": {"a": 4.244, "c": 6.829}, "sites": [["Li", "1a", 0, 0, 0], ["Li", "2d", "1/3", "2/3", 0.1453], ["Gd", "1b", 0, 0, 0.5], ["As", "2d", "1/3", "2/3", 0.7528]], "relaxed_in": "r²SCAN", "before_relaxation": {"source": "a calculated one, made by putting other elements into a structure from the Materials Project or the Crystallography Open Database and relaxing it with the learned potential PET-OMat", "space_group": "P-3m1", "cell": {"a": 4.263, "c": 6.803}, "sites": [["Li", "1a", 0, 0, 0], ["Li", "2d", "1/3", "2/3", 0.1472], ["Gd", "1b", 0, 0, 0.5], ["As", "2d", "1/3", "2/3", 0.7516]]}}, "values": {"formation_energy_eV_per_atom": -1.14, "energy_above_hull_meV_per_atom": 0, "cohesive_energy_eV_per_atom": 3.56, "band_gap_eV": 0.5, "gap_is_direct": false, "least_direct_gap_eV": 1.32, "density_g_per_cm3": 5.11, "volume_Å3_per_atom": 17.75, "magnetic_order": "antiferromagnetic", "kind_of_order_is_decided_in_this_method": false, "net_moment_μB_per_formula_unit": 0.0, "dimensions_of_bonding": 3, "is_polar": false, "nearest_neighbours_Å": {"Li–As": 2.55, "Li–Li": 2.64, "Gd–As": 3.0}, "neighbours": {"Li1": "6 Li at 2.64 Å, 6 As at 2.98 Å and 2 Gd at 3.41 Å", "Li2": "4 As (3 at 2.55 and 1 at 2.68 Å), 3 Li at 2.64 Å and 3 Gd at 3.45 Å [LiAs₄ tetrahedron, angles 106 to 113°; 3 more Li at 3.15 Å]", "Gd": "6 As at 3.00 Å and 8 Li (2 at 3.41 and 6 at 3.45 Å) [GdAs₆ octahedron]", "As": "7 Li (3 at 2.55, 1 at 2.68 and 3 at 2.98 Å) and 3 Gd at 3.00 Å"}, "lowest_mixture_of_other_formulas": [{"formula": "Li3As", "space_group": "P6_3/mmc", "share_of_atoms": 0.667, "formation_energy_eV_per_atom": -0.823, "structure_is_from": "the Materials Project"}, {"formula": "GdAs", "space_group": "Fm-3m", "share_of_atoms": 0.333, "formation_energy_eV_per_atom": -1.746, "structure_is_from": "the Materials Project"}], "energy_above_that_mixture_meV_per_atom": -9}, "notes_on_the_results": {"notes": ["Through its 6 As, Li1 shares faces with 6 Li and 2 Gd, edges with 6 Li, and corners with 6 Li (Li–As–Li 130°) and 12 Gd. Through its 4 As, Li2 shares faces with 3 Li, edges with 3 Li and 3 Gd, and corners with 9 Li (Li–As–Li 113 to 130°) and 6 Gd. Through its 6 As, Gd shares faces with 2 Li, edges with 6 Li and 6 Gd, and corners with 24 Li.", "The formation energy is relative to bcc Li, ferromagnetic hcp Gd and black As (not its usual form).", "The relaxed crystal is itself among the listed phases, one built by analogy with a form of Li₃NdAs₂.", "The magnetic order is undecided, since the lowest states are too close to rank with confidence.", "The gap depends on the order: in r²SCAN and on the same k-points, another state, with a net moment of 7.0 μB per formula unit, has a gap that is 0.32 eV narrower.", "In r²SCAN, a gap as narrow as this crystal's is often half the real one, or less."]}, "run_times": {"relaxation_and_ground_state": ["r²SCAN single point, 8 runs (spin-polarised): from 8 s (6 atoms, 240 k-points, light settings) to 20 s (12 atoms, 225 k-points) on 4 vCPUs, summing to 1.7 min.", "r²SCAN single point, 4 runs (spin-polarised, light settings): from 8 s (12 atoms, 144 k-points) to 21 s (24 atoms, 72 k-points) on 16 vCPUs (Intel Xeon), summing to 61 s.", "r²SCAN relaxation (6 atoms, 240 k-points, spin-polarised, 6 steps): 9 s on 4 vCPUs (Intel Xeon 6975P-C).", "r²SCAN single point with band energies, 2 runs (12 atoms, 225 k-points, spin-polarised): 12 s (bands at 27 k-points) and 20 s (bands at 96 k-points) on 16 vCPUs (Intel Xeon).", "Together these used 32 vCPU-minutes."]}}